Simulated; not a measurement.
{"formula": "Fe2PS3", "space_group": "Pm", "property": "altermagnetism and spin splitting", "method": {"name": "r²SCAN", "program": "dft", "known_error": "Its classing of a given order agreed with a second analysis for all 137 antiferromagnets in our tests, so it is as sure as the calculated order and structure."}, "notes": ["The remaining notes are on the crystal's structure and ground state.", "Without a U, r²SCAN can turn an insulating sulfide or selenide with moments into a metal, as r²SCAN did GaV₄S₈ in our tests, though most such metals had no gap in HSE06 either.", "r²SCAN can give a metal moments that are too large, or that the real one lacks, and can choose the wrong order."], "values": {"is_altermagnet": false, "largest_spin_moment_within_a_sphere_μB": 0.95}, "structure": {"cell": {"a": 4.535, "b": 3.284, "c": 5.467, "beta": 90.93}, "sites": [["Fe", "1a", 0, 0, 0], ["Fe", "1b", 0.4994, 0.5, 0.4999], ["P", "1a", 0.8105, 0, 0.37], ["S", "1a", 0.1818, 0, 0.6227], ["S", "1b", 0.2986, 0.5, 0.1231], ["S", "1b", 0.6975, 0.5, 0.8774]], "relaxed_in": "r²SCAN", "starting_structure": "a calculated one from the Open Quantum Materials Database"}, "ground_state": {"method": "r²SCAN", "program": "dft", "energy_above_hull_meV_per_atom": 26, "magnetic_order": "antiferromagnetic"}, "notes_on_the_results": {"notes": ["In the calculated order, spins are parallel out to 4.53 Å, and opposed in all of the Fe2–Fe2 pairs at 5.47 Å and in none at 5.60 Å. An element's sites are numbered as they come in the structure. The real crystal's pattern can be another.", "It isn't an altermagnet, since a translation takes one spin's atoms to the other's, which makes the two spins' bands the same at every k-point. None of the orders that were searched is one."]}}